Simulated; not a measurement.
{"formula": "La4Rh2Au5", "space_group": "P2/m", "property": "electric field gradients and quadrupole couplings", "method": {"name": "r²SCAN", "program": "dft", "known_error": "These runs use's own PAW data, which differ from the ground state's."}, "notes": ["The gradients are for atoms at rest. Vzz is the tensor's principal value of largest size. A coupling is the size of eQVzz/h, for the isotope's tabulated quadrupole moment Q (Stone, IAEA, INDC(NDS)-0833, 2021). A site's number counts its element's sites in the structure's order.", "Spin–orbit coupling is left out, which can move the gradients at and beside Au. In our tests it moved some heavy elements' by next to nothing, and Bi's in Bi₂Se₃ by over half."], "caution": "Some of these results are doubtful; see the notes after them.", "structure": {"cell": {"a": 7.381, "b": 3.946, "c": 9.179, "beta": 92.68}, "sites": [["La", "2m", 0.2621, 0, 0.607], ["La", "2m", 0.2891, 0, 0.1531], ["Rh", "2n", 0.4553, 0.5, 0.3557], ["Au", "1b", 0, 0.5, 0], ["Au", "2n", 0.0746, 0.5, 0.3562], ["Au", "2n", 0.344, 0.5, 0.8859]], "relaxed_in": "r²SCAN", "starting_structure": "a calculated one from the Alexandria database"}, "values": {"sites": {"La1": {"Vzz_1e21_V_per_m2": 4.37, "asymmetry": 0.96, "isotope": "139La", "quadrupole_coupling_size_MHz": 21.8, "highest_NQR_line_MHz": 4.2}, "La2": {"Vzz_1e21_V_per_m2": -6.05, "asymmetry": 0.48, "isotope": "139La", "quadrupole_coupling_size_MHz": 30.2, "highest_NQR_line_MHz": 6.31}, "Rh": {"Vzz_1e21_V_per_m2": -12.5, "asymmetry": 0.99}, "Au1": {"Vzz_1e21_V_per_m2": -37.0, "asymmetry": 0.4, "Vzz_axis": "towards a neighbouring Au", "isotope": "197Au", "quadrupole_coupling_size_MHz": 489, "highest_NQR_line_MHz": 251}, "Au2": {"Vzz_1e21_V_per_m2": 17.6, "asymmetry": 0.58, "Vzz_axis": "along b", "isotope": "197Au", "quadrupole_coupling_size_MHz": 233, "highest_NQR_line_MHz": 123}, "Au3": {"Vzz_1e21_V_per_m2": -35.6, "asymmetry": 0.8, "Vzz_axis": "towards a neighbouring Au", "isotope": "197Au", "quadrupole_coupling_size_MHz": 471, "highest_NQR_line_MHz": 260}}}, "ground_state": {"method": "r²SCAN", "program": "dft", "energy_above_hull_meV_per_atom": 19, "magnetic_order": "none"}, "notes_on_the_results": {"notes": ["By Löwdin's projections in the DFT code, Au1's d orbitals hold 9.67 electrons, and dxy + dx²−y² − (dxz + dyz)/2 − dz² is +0.01, with z along the axis of Vzz; Au2's d orbitals hold 9.65 electrons, and dxy + dx²−y² − (dxz + dyz)/2 − dz² is 0.00, with z along the axis of Vzz; Au3's d orbitals hold 9.65 electrons, and dxy + dx²−y² − (dxz + dyz)/2 − dz² is +0.04, with z along the axis of Vzz. These counts move charge from anions to cations, so they compare only between sites with like neighbours, and to about 0.03 electron. A positive imbalance makes Vzz more positive, but uneven p orbitals, which aren't counted, often outweigh it.", "The gradient at Au1, Au2 and Au3 is less sure than the known error says. Those of linear gold(I) were 11 to 38% too small, and those of square-planar gold(III) up to 1.9 mm/s off, most of all where the measured one is near zero.", "At La1, La2 and Rh, a coarser mesh of k-points may change the gradient by up to a quarter, or by 0.04 × 10²¹ V/m² where it is small.", "Where the asymmetry is near 1, Vzz's sign and axis say little."]}, "run_times": {"this_property": ["r²SCAN single point with electric field gradients (11 atoms, 660 k-points): 5.5 min on 4 vCPUs (Intel Xeon).", "r²SCAN single point with electric field gradients on a coarser k-mesh as a check (11 atoms, 320 k-points): 36 s on 4 vCPUs (Intel Xeon).", "r²SCAN single point (11 atoms, 320 k-points): 22 s on 16 vCPUs (AMD EPYC).", "Together these used 30 vCPU-minutes."]}}